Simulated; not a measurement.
{"formula": "La2Ni3PtAs4", "space_group": "P-4m2", "property": "optical response and colour of a metal", "method": {"name": "r²SCAN", "program": "dft", "known_error": "In our tests on 21 metals, its reflectance near 633 nm missed the measured one by 4 percentage points in the median, but by 19 to 28 in copper, TiN and AuAl₂, and in an earlier test by 38 in VN."}, "notes": ["The spectrum is that of independent particles, without local fields or spin–orbit coupling. The free electrons' damping isn't calculated, but taken as 0.1 eV. The transitions between bands are smeared by 0.1 eV, and their lifetimes, which would smooth peaks and dips, are left out.", "A reflectance is a flat surface's at normal incidence, and the colour is that of its mirror reflection in daylight. They and ε are means over polarisations. The film is free-standing and has that mean ε, and the sunlight is AM1.5G. The sphere is far smaller than the wavelength, and a value for a range is a mean over photon energy.", "r²SCAN misplaces the f levels of La, so the transitions from or to them are unreliable.", "The lowest plasmon is taken as the first energy at which ε₁ rises through zero with an ε₂ under 2, or under 5 if that zero is sharp. The strongest peak of energy loss can lie far higher. Over 8 eV ε₁ often grazes zero, so the plasmon can be many eV wide, and another zero could have counted. Its energy hasn't been tested against measurement."], "structure": {"cell": {"a": 4.315, "c": 9.509}, "sites": [["La", "2g", 0, 0.5, 0.253], ["Ni", "1a", 0, 0, 0], ["Ni", "2g", 0, 0.5, 0.6104], ["Pt", "1b", 0.5, 0.5, 0], ["As", "1c", 0.5, 0.5, 0.5], ["As", "1d", 0, 0, 0.5], ["As", "2g", 0, 0.5, 0.8623]], "relaxed_in": "r²SCAN", "starting_structure": "a calculated one from the Alexandria database"}, "values": {"unscreened_plasma_energy_of_free_electrons_eV": 3.68, "least_unscreened_plasma_energy_over_polarisations_eV": 3.02, "polarisation_of_plasmon_and_onset": "across c", "lowest_plasmon_eV": 15.99, "interband_onset_eV": null, "reflectance_percent": {"450 nm": 44, "550 nm": 44, "633 nm": 46, "650 nm": 47}, "permittivity_at_633_nm": {"ε1": 2.1, "ε2": 15}, "interband_ε2": {"0.5 eV": 50, "0.75 eV": 51, "1 eV": 28, "1.25 eV": 18, "1.5 eV": 19, "2 eV": 15, "3 eV": 11, "5 eV": 8.4}, "colour_CIELAB": {"L*": 73, "a*": 0, "b*": 2, "C*": 2}, "sunlight_absorbed_by_an_opaque_piece_percent": 47, "daylight_through_a_10_nm_film_percent": 31, "width_of_hyperbolic_range_eV": 0.0, "absorption_of_a_small_sphere_in_water_um2_per_um3": {"400 to 700 nm": 17, "700 to 1350 nm": 7.1}, "mean_interband_ε2_from_800_to_2500_nm": 32}, "ground_state": {"method": "r²SCAN", "program": "dft", "energy_above_hull_meV_per_atom": 38, "magnetic_order": "none"}, "notes_on_the_results": {"notes": ["The free electrons' plasma energy is 3.68 eV (4.0 across c and 3.0 along c). The plasmon is given for light polarised across c, where the crystal conducts best. That polarisation's ε₁ first rises through zero at 1.62 eV, but with an ε₂ of 18 that is too damped to count as a plasmon. The lowest zero that is sharp, or has little loss, is the plasmon at 15.99 eV.", "For light polarised across c, the ε₂ of the transitions between bands is already over 1 at 0.3 eV, the lowest energy that is looked at, so no onset is given. A clear window, in which it stays under 1 just above the plasmon, is looked for only where the plasmon lies under 5 eV.", "At 633 nm, depending on the polarisation, it reflects 49% across c and 41% along c, a contrast of 8 points.", "The absorption of a small sphere of it in water has no strong, clear peak between 0.5 and 5 eV, but rises to 56 μm² per μm³ by 5 eV. The sphere's plasmon needs ε₁ near −3.5 and a small ε₂.", "From 4.40 eV to 6.60 eV, ε₁ is negative for one polarisation and positive for another, and that is the widest of several such stretches. But to count as hyperbolic it has to be larger in size than ε₂ in both, and no such range is 0.05 eV wide. Within that stretch it comes nearest at 5.16 eV, where ε is −1.2 + 8.2i across c and 1.0 + 6.8i along c."]}, "run_times": {"this_property": ["r²SCAN single point with independent-particle optics (10 atoms, 384 k-points, 192-point k-mesh for the optics, 175 bands, k·p interpolation between the k-points): 2.5 min on 4 vCPUs (AMD EPYC)."]}}